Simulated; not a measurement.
{"formula": "RbCuZrSe3", "space_group": "Cmcm", "property": "relaxed structure and ground state", "method": {"name": "MS2", "program": "VASP 6.6.1", "in_general": "The crystal is relaxed with density functional theory in VASP, a plane-wave PAW code, using MS2, a meta-GGA functional, with spin. DFT starts from a learned potential's guess (PET-MAD or PET-OMat) where that lies near the starting structure, and from the starting structure too where the guess goes far. A few collinear magnetic orders are tried wherever a moment survives, and the relaxation keeps the starting symmetry unless such an order lowers it. All this is at 0 K, for perfectly ordered crystals, without zero-point energy, spin–orbit coupling, a Hubbard U or long-range dispersion forces. VASP gives the energies, forces and stresses, and our own optimiser moves the atoms and the cell, with the stress corrected for the finite cutoff. In our tests, runs on one structure settled in states up to 0.17 eV per atom apart, and volumes were up to 8% too small."}, "values": {"volume_Å3_per_atom": 25.21, "density_g_per_cm3": 5.24, "formation_energy_eV_per_atom": -1.191, "band_gap_eV": 0.37, "least_direct_gap_eV": 0.37, "magnetic_order": "none"}, "structure": {"cell": {"a": 3.885, "b": 15.37, "c": 10.131}, "sites": [["Rb", "4c", 0, 0.252, 0.25], ["Cu", "4c", 0, 0.5301, 0.25], ["Zr", "4a", 0, 0, 0], ["Se", "4c", 0, 0.935, 0.25], ["Se", "8f", 0, 0.382, 0.5541]], "relaxed_in": "MS2", "starting_structure": "a calculated one from the Alexandria database", "before_relaxation": {"space_group": "Cmcm", "cell": {"a": 3.933, "b": 15.591, "c": 10.269}, "sites": [["Rb", "4c", 0, 0.2526, 0.25], ["Cu", "4c", 0, 0.5312, 0.25], ["Zr", "4a", 0, 0, 0], ["Se", "4c", 0, 0.9361, 0.25], ["Se", "8f", 0, 0.3829, 0.5531]]}}, "notes_on_the_results": {"notes": ["Relaxed RbCuZrSe₃: space group Cmcm, 12 atoms in the primitive cell, 25.21 Å³ per atom, 5.24 g/cm³", "Neighbours: Rb has 8 Se (2 at 3.42, 4 at 3.46 and 2 at 3.67 Å). Cu has 4 Se (2 at 2.40 and 2 at 2.43 Å) and 4 Zr at 3.23 Å [CuSe₄ tetrahedron]. Zr has 6 Se (4 at 2.71 and 2 at 2.72 Å) and 4 Cu at 3.23 Å [ZrSe₆ octahedron, angles 87 to 93°]. Se1 has 2 Cu at 2.43 Å (106° apart), 2 Zr at 2.72 Å and 2 Rb at 3.42 Å. Se2 has 1 Cu at 2.40 Å, 2 Zr at 2.71 Å and 3 Rb (2 at 3.46 and 1 at 3.67 Å). The shortest Rb–Rb distance is 3.89 Å, Cu–Cu 3.89 Å, Zr–Zr 3.89 Å and Rb–Cu 3.93 Å.", "Formation energy: −1.191 eV per atom, from bcc Rb (space group Im-3m), fcc Cu (space group Fm-3m), hcp Zr (space group P6_3/mmc) and trigonal Se (space group P3_121).", "Magnetism: no moments survive from a start with parallel spins.", "Band gap (MS2): 0.37 eV, direct, at Γ."]}, "run_times": {"this_calculation": ["The learned potential PET-MAD, first guess at the structure, which DFT may not use (12 atoms): 10 s on 4 vCPUs (Intel Xeon).", "VASP, MS2 single point (12 atoms, 20 k-points, spin-polarised, light settings): 7.7 min on 4 vCPUs (AMD EPYC).", "VASP, MS2 single point, 2 runs (12 atoms): 3.6 min (81 k-points) and 4.2 min (80 k-points) on 16 vCPUs (AMD EPYC).", "The learned potential PET-OMat, finite-difference Hessian to precondition DFT's relaxation (12 atoms): 8 s on 4 vCPUs (Intel Xeon).", "VASP, MS2 relaxation (12 atoms, 48 k-points, 3 steps): 9.0 min on 16 vCPUs (AMD EPYC).", "VASP, MS2 single point with band energies (12 atoms, 80 k-points, bands at 103 k-points): 11 min on 16 vCPUs (AMD EPYC).", "Together these used 7.9 vCPU-hours."]}}